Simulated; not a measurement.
{"series": "Core levels after adsorption of Ga(NMe2)3 on the metals, nitrides and oxides that meet in selective deposition", "what_changes": "the surface", "about": "These values are gathered from the members' own records, and the series may have further members that aren't given here. A pair of members is compared in the methods that have both. The methods disagree on it if two put it in opposite orders, each by more than any stated margin, and it's otherwise too close to tell if one is within that margin. Signs are counted likewise. A percentage is null where the mean size is within the margin. Agreement between methods doesn't show that they're right.", "quantities": [{"quantity": "Ga 2p3/2 binding energy from the clean face's vacuum level, in eV", "methods_and_checks": ["Plane-wave PAW DFT in VASP 6.6.1, as the difference of total energies with and without a core hole, corrected on a surface for the hole's periodic images. Each functional takes the same structure, which r²SCAN+rVV10 in our DFT code relaxed, mostly from a learned potential's proposal. Each element's binding energies are tied to one measured line, so the functionals' agreement on their size shows little, and it's their changes between members that test them. The runs have a frozen core, and on our test molecules r²SCAN's 2p shifts of Al, Si, P and S were on average 6 to 7% larger than all-electron PySCF's, by up to 0.6 eV, and some metals' were off by as large a share or more. A small shift whose initial- and final-state parts nearly cancel can be off by a larger one. A member with unlike atoms of an element gives the sort that its note names. Unless the quantity names an element, that atom can be of another element from one member to the next, as the one that binds comes first. Outside metals each face has its own zero, its vacuum level, so a change of binding energy between faces includes that of their potentials, and spectra wouldn't show it as it stands. Members can differ in their site and coverage, and their own records have the known errors."], "members": [{"member": "hydroxylated α-Al₂O₃(0001), with 15.3 bridging OH per nm²", "note": "2p3/2 of Ga in Ga(NMe2)3, bonded to 3 N, and to O of the surface; its sort is unchecked against measurements", "r²SCAN": 1121.57, "HSE06": 1121.62, "PBEsol": 1121.41}, {"member": "α-cristobalite SiO₂(101) with 4.9 single silanols per nm²", "note": "2p3/2 of Ga in Ga(NMe2)3, bonded to 3 N, and to O of the surface; its sort is unchecked against measurements", "r²SCAN": 1123.19, "HSE06": 1123.26, "PBEsol": 1123.03}], "agreement": {"margin": 0.1, "all methods": {"on_each_member's_sign": {"agree": 2, "disagree": 0}, "on_each_pair's_order": {"agree": 1, "disagree": 0}}, "HSE06 against r²SCAN": {"on_each_member's_sign": {"agree": 2, "disagree": 0}, "on_each_pair's_order": {"agree": 1, "disagree": 0}, "mean_difference": 0.06, "mean_absolute_difference_as_percent_of_the_mean_size": 0.0, "mean_absolute_difference_in_changes_between_members_as_percent_of_their_mean_size": 1.2}, "PBEsol against r²SCAN": {"on_each_member's_sign": {"agree": 2, "disagree": 0}, "on_each_pair's_order": {"agree": 1, "disagree": 0}, "mean_difference": -0.16, "mean_absolute_difference_as_percent_of_the_mean_size": 0.0, "mean_absolute_difference_in_changes_between_members_as_percent_of_their_mean_size": 0.0}}}, {"quantity": "shift from free Ga(NMe2)3's Ga bonded to 3 N, in eV", "methods_and_checks": ["Plane-wave PAW DFT in VASP 6.6.1, as the difference of total energies with and without a core hole, corrected on a surface for the hole's periodic images. Each functional takes the same structure, which r²SCAN+rVV10 in our DFT code relaxed, mostly from a learned potential's proposal. Each element's binding energies are tied to one measured line, so the functionals' agreement on their size shows little, and it's their changes between members that test them. The runs have a frozen core, and on our test molecules r²SCAN's 2p shifts of Al, Si, P and S were on average 6 to 7% larger than all-electron PySCF's, by up to 0.6 eV, and some metals' were off by as large a share or more. A small shift whose initial- and final-state parts nearly cancel can be off by a larger one. A member with unlike atoms of an element gives the sort that its note names. Unless the quantity names an element, that atom can be of another element from one member to the next, as the one that binds comes first. Outside metals each face has its own zero, its vacuum level, so a change of binding energy between faces includes that of their potentials, and spectra wouldn't show it as it stands. Members can differ in their site and coverage, and their own records have the known errors."], "members": [{"member": "hydroxylated α-Al₂O₃(0001), with 15.3 bridging OH per nm²", "note": "2p3/2 of Ga in Ga(NMe2)3, bonded to 3 N, and to O of the surface; counted from free Ga(NMe2)3's Ga bonded to 3 N; its sort is unchecked against measurements", "r²SCAN": -1.05, "HSE06": -1.08, "PBEsol": -1.07}, {"member": "α-cristobalite SiO₂(101) with 4.9 single silanols per nm²", "note": "2p3/2 of Ga in Ga(NMe2)3, bonded to 3 N, and to O of the surface; counted from free Ga(NMe2)3's Ga bonded to 3 N; its sort is unchecked against measurements", "r²SCAN": 0.57, "HSE06": 0.56, "PBEsol": 0.55}], "agreement": {"margin": 0.1, "all methods": {"on_each_member's_sign": {"agree": 2, "disagree": 0}, "on_each_pair's_order": {"agree": 1, "disagree": 0}}, "HSE06 against r²SCAN": {"on_each_member's_sign": {"agree": 2, "disagree": 0}, "on_each_pair's_order": {"agree": 1, "disagree": 0}, "mean_difference": -0.02, "mean_absolute_difference_as_percent_of_the_mean_size": 2.5, "mean_absolute_difference_in_changes_between_members_as_percent_of_their_mean_size": 1.2}, "PBEsol against r²SCAN": {"on_each_member's_sign": {"agree": 2, "disagree": 0}, "on_each_pair's_order": {"agree": 1, "disagree": 0}, "mean_difference": -0.02, "mean_absolute_difference_as_percent_of_the_mean_size": 2.5, "mean_absolute_difference_in_changes_between_members_as_percent_of_their_mean_size": 0.0}}}, {"quantity": "N 1s binding energy from the clean face's vacuum level, in eV", "methods_and_checks": ["Plane-wave PAW DFT in VASP 6.6.1, as the difference of total energies with and without a core hole, corrected on a surface for the hole's periodic images. Each functional takes the same structure, which r²SCAN+rVV10 in our DFT code relaxed, mostly from a learned potential's proposal. Each element's binding energies are tied to one measured line, so the functionals' agreement on their size shows little, and it's their changes between members that test them. The runs have a frozen core, and on our test molecules r²SCAN's 2p shifts of Al, Si, P and S were on average 6 to 7% larger than all-electron PySCF's, by up to 0.6 eV, and some metals' were off by as large a share or more. A small shift whose initial- and final-state parts nearly cancel can be off by a larger one. A member with unlike atoms of an element gives the sort that its note names. Unless the quantity names an element, that atom can be of another element from one member to the next, as the one that binds comes first. Outside metals each face has its own zero, its vacuum level, so a change of binding energy between faces includes that of their potentials, and spectra wouldn't show it as it stands. Members can differ in their site and coverage, and their own records have the known errors."], "members": [{"member": "hydroxylated α-Al₂O₃(0001), with 15.3 bridging OH per nm²", "note": "1s of N in Ga(NMe2)3, bonded to 2 C and Ga; its sort is unchecked against measurements", "r²SCAN": 402.29, "HSE06": 402.31, "PBEsol": 402.47}, {"member": "α-cristobalite SiO₂(101) with 4.9 single silanols per nm²", "note": "1s of N in Ga(NMe2)3, bonded to 2 C and Ga; the mean of 1 at 403.65 and 2 at 404.04 in r²SCAN; its sort is unchecked against measurements", "r²SCAN": 403.91, "HSE06": 403.97, "PBEsol": 404.09}], "agreement": {"margin": 0.1, "all methods": {"on_each_member's_sign": {"agree": 2, "disagree": 0}, "on_each_pair's_order": {"agree": 1, "disagree": 0}}, "HSE06 against r²SCAN": {"on_each_member's_sign": {"agree": 2, "disagree": 0}, "on_each_pair's_order": {"agree": 1, "disagree": 0}, "mean_difference": 0.04, "mean_absolute_difference_as_percent_of_the_mean_size": 0.0, "mean_absolute_difference_in_changes_between_members_as_percent_of_their_mean_size": 2.5}, "PBEsol against r²SCAN": {"on_each_member's_sign": {"agree": 2, "disagree": 0}, "on_each_pair's_order": {"agree": 1, "disagree": 0}, "mean_difference": 0.18, "mean_absolute_difference_as_percent_of_the_mean_size": 0.0, "mean_absolute_difference_in_changes_between_members_as_percent_of_their_mean_size": 0.0}}}, {"quantity": "shift from free Ga(NMe2)3's N bonded to 2 C and Ga, in eV", "methods_and_checks": ["Plane-wave PAW DFT in VASP 6.6.1, as the difference of total energies with and without a core hole, corrected on a surface for the hole's periodic images. Each functional takes the same structure, which r²SCAN+rVV10 in our DFT code relaxed, mostly from a learned potential's proposal. Each element's binding energies are tied to one measured line, so the functionals' agreement on their size shows little, and it's their changes between members that test them. The runs have a frozen core, and on our test molecules r²SCAN's 2p shifts of Al, Si, P and S were on average 6 to 7% larger than all-electron PySCF's, by up to 0.6 eV, and some metals' were off by as large a share or more. A small shift whose initial- and final-state parts nearly cancel can be off by a larger one. A member with unlike atoms of an element gives the sort that its note names. Unless the quantity names an element, that atom can be of another element from one member to the next, as the one that binds comes first. Outside metals each face has its own zero, its vacuum level, so a change of binding energy between faces includes that of their potentials, and spectra wouldn't show it as it stands. Members can differ in their site and coverage, and their own records have the known errors."], "members": [{"member": "hydroxylated α-Al₂O₃(0001), with 15.3 bridging OH per nm²", "note": "1s of N in Ga(NMe2)3, bonded to 2 C and Ga; counted from free Ga(NMe2)3's N bonded to 2 C and Ga; its sort is unchecked against measurements", "r²SCAN": -1.25, "HSE06": -1.26, "PBEsol": -1.24}, {"member": "α-cristobalite SiO₂(101) with 4.9 single silanols per nm²", "note": "1s of N in Ga(NMe2)3, bonded to 2 C and Ga; the mean of 1 at 0.12 and 2 at 0.51 in r²SCAN; counted from free Ga(NMe2)3's N bonded to 2 C and Ga; its sort is unchecked against measurements", "r²SCAN": 0.38, "HSE06": 0.4, "PBEsol": 0.38}], "agreement": {"margin": 0.1, "all methods": {"on_each_member's_sign": {"agree": 2, "disagree": 0}, "on_each_pair's_order": {"agree": 1, "disagree": 0}}, "HSE06 against r²SCAN": {"on_each_member's_sign": {"agree": 2, "disagree": 0}, "on_each_pair's_order": {"agree": 1, "disagree": 0}, "mean_difference": 0.005, "mean_absolute_difference_as_percent_of_the_mean_size": 1.8, "mean_absolute_difference_in_changes_between_members_as_percent_of_their_mean_size": 1.8}, "PBEsol against r²SCAN": {"on_each_member's_sign": {"agree": 2, "disagree": 0}, "on_each_pair's_order": {"agree": 1, "disagree": 0}, "mean_difference": 0.005, "mean_absolute_difference_as_percent_of_the_mean_size": 0.6, "mean_absolute_difference_in_changes_between_members_as_percent_of_their_mean_size": 0.6}}}, {"quantity": "C 1s binding energy from the clean face's vacuum level, in eV", "methods_and_checks": ["Plane-wave PAW DFT in VASP 6.6.1, as the difference of total energies with and without a core hole, corrected on a surface for the hole's periodic images. Each functional takes the same structure, which r²SCAN+rVV10 in our DFT code relaxed, mostly from a learned potential's proposal. Each element's binding energies are tied to one measured line, so the functionals' agreement on their size shows little, and it's their changes between members that test them. The runs have a frozen core, and on our test molecules r²SCAN's 2p shifts of Al, Si, P and S were on average 6 to 7% larger than all-electron PySCF's, by up to 0.6 eV, and some metals' were off by as large a share or more. A small shift whose initial- and final-state parts nearly cancel can be off by a larger one. A member with unlike atoms of an element gives the sort that its note names. Unless the quantity names an element, that atom can be of another element from one member to the next, as the one that binds comes first. Outside metals each face has its own zero, its vacuum level, so a change of binding energy between faces includes that of their potentials, and spectra wouldn't show it as it stands. Members can differ in their site and coverage, and their own records have the known errors."], "members": [{"member": "hydroxylated α-Al₂O₃(0001), with 15.3 bridging OH per nm²", "note": "1s of C in Ga(NMe2)3, bonded to 3 H and N; its sort is unchecked against measurements", "r²SCAN": 289.78, "HSE06": 289.79, "PBEsol": 289.76}, {"member": "α-cristobalite SiO₂(101) with 4.9 single silanols per nm²", "note": "1s of C in Ga(NMe2)3, bonded to 3 H and N; its sort is unchecked against measurements", "r²SCAN": 291.25, "HSE06": 291.28, "PBEsol": 291.24}], "agreement": {"margin": 0.1, "all methods": {"on_each_member's_sign": {"agree": 2, "disagree": 0}, "on_each_pair's_order": {"agree": 1, "disagree": 0}}, "HSE06 against r²SCAN": {"on_each_member's_sign": {"agree": 2, "disagree": 0}, "on_each_pair's_order": {"agree": 1, "disagree": 0}, "mean_difference": 0.02, "mean_absolute_difference_as_percent_of_the_mean_size": 0.0, "mean_absolute_difference_in_changes_between_members_as_percent_of_their_mean_size": 1.4}, "PBEsol against r²SCAN": {"on_each_member's_sign": {"agree": 2, "disagree": 0}, "on_each_pair's_order": {"agree": 1, "disagree": 0}, "mean_difference": -0.015, "mean_absolute_difference_as_percent_of_the_mean_size": 0.0, "mean_absolute_difference_in_changes_between_members_as_percent_of_their_mean_size": 0.7}}}, {"quantity": "shift from free Ga(NMe2)3's C bonded to 3 H and N, in eV", "methods_and_checks": ["Plane-wave PAW DFT in VASP 6.6.1, as the difference of total energies with and without a core hole, corrected on a surface for the hole's periodic images. Each functional takes the same structure, which r²SCAN+rVV10 in our DFT code relaxed, mostly from a learned potential's proposal. Each element's binding energies are tied to one measured line, so the functionals' agreement on their size shows little, and it's their changes between members that test them. The runs have a frozen core, and on our test molecules r²SCAN's 2p shifts of Al, Si, P and S were on average 6 to 7% larger than all-electron PySCF's, by up to 0.6 eV, and some metals' were off by as large a share or more. A small shift whose initial- and final-state parts nearly cancel can be off by a larger one. A member with unlike atoms of an element gives the sort that its note names. Unless the quantity names an element, that atom can be of another element from one member to the next, as the one that binds comes first. Outside metals each face has its own zero, its vacuum level, so a change of binding energy between faces includes that of their potentials, and spectra wouldn't show it as it stands. Members can differ in their site and coverage, and their own records have the known errors."], "members": [{"member": "hydroxylated α-Al₂O₃(0001), with 15.3 bridging OH per nm²", "note": "1s of C in Ga(NMe2)3, bonded to 3 H and N; counted from free Ga(NMe2)3's C bonded to 3 H and N; its sort is unchecked against measurements", "r²SCAN": -1.26, "HSE06": -1.27, "PBEsol": -1.27}, {"member": "α-cristobalite SiO₂(101) with 4.9 single silanols per nm²", "note": "1s of C in Ga(NMe2)3, bonded to 3 H and N; counted from free Ga(NMe2)3's C bonded to 3 H and N; its sort is unchecked against measurements", "r²SCAN": 0.21, "HSE06": 0.22, "PBEsol": 0.21}], "agreement": {"margin": 0.1, "all methods": {"on_each_member's_sign": {"agree": 2, "disagree": 0}, "on_each_pair's_order": {"agree": 1, "disagree": 0}}, "HSE06 against r²SCAN": {"on_each_member's_sign": {"agree": 2, "disagree": 0}, "on_each_pair's_order": {"agree": 1, "disagree": 0}, "mean_difference": 0.0, "mean_absolute_difference_as_percent_of_the_mean_size": 1.4, "mean_absolute_difference_in_changes_between_members_as_percent_of_their_mean_size": 1.4}, "PBEsol against r²SCAN": {"on_each_member's_sign": {"agree": 2, "disagree": 0}, "on_each_pair's_order": {"agree": 1, "disagree": 0}, "mean_difference": -0.005, "mean_absolute_difference_as_percent_of_the_mean_size": 0.7, "mean_absolute_difference_in_changes_between_members_as_percent_of_their_mean_size": 0.7}}}, {"quantity": "shift from the substrate's own line, of a surface atom that the species has changed, in eV", "methods_and_checks": ["Plane-wave PAW DFT in VASP 6.6.1, as the difference of total energies with and without a core hole, corrected on a surface for the hole's periodic images. Each functional takes the same structure, which r²SCAN+rVV10 in our DFT code relaxed, mostly from a learned potential's proposal. Each element's binding energies are tied to one measured line, so the functionals' agreement on their size shows little, and it's their changes between members that test them. The runs have a frozen core, and on our test molecules r²SCAN's 2p shifts of Al, Si, P and S were on average 6 to 7% larger than all-electron PySCF's, by up to 0.6 eV, and some metals' were off by as large a share or more. A small shift whose initial- and final-state parts nearly cancel can be off by a larger one. A member with unlike atoms of an element gives the sort that its note names. Unless the quantity names an element, that atom can be of another element from one member to the next, as the one that binds comes first. Outside metals each face has its own zero, its vacuum level, so a change of binding energy between faces includes that of their potentials, and spectra wouldn't show it as it stands. Members can differ in their site and coverage, and their own records have the known errors."], "members": [{"member": "hydroxylated α-Al₂O₃(0001), with 15.3 bridging OH per nm²", "note": "1s of surface O bonded to H and 2 Al, and to Ga of the species; its sort is unchecked against measurements", "r²SCAN": 1.93, "HSE06": 1.95, "PBEsol": 1.79}, {"member": "α-cristobalite SiO₂(101) with 4.9 single silanols per nm²", "note": "1s of surface O bonded to H and Si, and to Ga of the species; its sort is unchecked against measurements", "r²SCAN": 1.28, "HSE06": 1.3, "PBEsol": 1.2}], "agreement": {"margin": 0.1, "all methods": {"on_each_member's_sign": {"agree": 2, "disagree": 0}, "on_each_pair's_order": {"agree": 1, "disagree": 0}}, "HSE06 against r²SCAN": {"on_each_member's_sign": {"agree": 2, "disagree": 0}, "on_each_pair's_order": {"agree": 1, "disagree": 0}, "mean_difference": 0.02, "mean_absolute_difference_as_percent_of_the_mean_size": 1.2, "mean_absolute_difference_in_changes_between_members_as_percent_of_their_mean_size": 0.0}, "PBEsol against r²SCAN": {"on_each_member's_sign": {"agree": 2, "disagree": 0}, "on_each_pair's_order": {"agree": 1, "disagree": 0}, "mean_difference": -0.11, "mean_absolute_difference_as_percent_of_the_mean_size": 6.9, "mean_absolute_difference_in_changes_between_members_as_percent_of_their_mean_size": 9.2}}}]}